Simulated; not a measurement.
{"formula": "Y3Rh2AuZn3", "space_group": "P-62m", "property": "electric field gradients and quadrupole couplings", "method": {"name": "r²SCAN", "program": "dft", "known_error": "These runs use's own PAW data, which differ from the ground state's."}, "notes": ["The gradients are for atoms at rest. Vzz is the tensor's principal value of largest size. A coupling is the size of eQVzz/h, for the isotope's tabulated quadrupole moment Q (Stone, IAEA, INDC(NDS)-0833, 2021).", "Spin–orbit coupling is left out, which can move the gradients at and beside Au. In our tests it moved some heavy elements' by next to nothing, and Bi's in Bi₂Se₃ by over half."], "caution": "Some of these results are doubtful; see the notes after them.", "structure": {"cell": {"a": 7.248, "c": 3.828}, "sites": [["Y", "3f", 0.4101, 0, 0], ["Rh", "2d", "1/3", "2/3", 0.5], ["Au", "1a", 0, 0, 0], ["Zn", "3g", 0.7367, 0, 0.5]], "relaxed_in": "r²SCAN", "starting_structure": "a calculated one from the Open Quantum Materials Database"}, "values": {"sites": {"Y": {"Vzz_1e21_V_per_m2": -2.18, "asymmetry": 0.77}, "Rh": {"Vzz_1e21_V_per_m2": 9.69, "asymmetry": 0.0}, "Au": {"Vzz_1e21_V_per_m2": 13.0, "asymmetry": 0.0, "Vzz_axis": "along c", "isotope": "197Au", "quadrupole_coupling_size_MHz": 172, "highest_NQR_line_MHz": 86.2}, "Zn": {"Vzz_1e21_V_per_m2": 0.96, "asymmetry": 0.47, "isotope": "67Zn", "quadrupole_coupling_size_MHz": 2.83, "highest_NQR_line_MHz": 0.817}}}, "ground_state": {"method": "r²SCAN", "program": "dft", "energy_above_hull_meV_per_atom": 19, "magnetic_order": "none"}, "notes_on_the_results": {"notes": ["At Au, a coarser mesh of k-points changes the gradient by 5%.", "By Löwdin's projections in the DFT code, Au's d orbitals hold 9.68 electrons, and dxy + dx²−y² − (dxz + dyz)/2 − dz² is −0.03, with z along the axis of Vzz. These counts move charge from anions to cations, so they compare only between sites with like neighbours, and to about 0.03 electron. A positive imbalance makes Vzz more positive, but uneven p orbitals, which aren't counted, often outweigh it.", "The gradient at Au is less sure than the known error says. Those of linear gold(I) were 11 to 38% too small, and those of square-planar gold(III) up to 1.9 mm/s off, most of all where the measured one is near zero.", "At Y, Rh and Zn, a coarser mesh of k-points may change the gradient by up to a quarter, or by 0.04 × 10²¹ V/m² where it is small."]}, "run_times": {"this_property": ["r²SCAN single point with electric field gradients (9 atoms, 3,024 k-points): 1.8 min on 4 vCPUs (Intel Xeon).", "r²SCAN single point with electric field gradients on a coarser k-mesh as a check (9 atoms, 1,377 k-points): 74 s on 4 vCPUs (Intel Xeon).", "r²SCAN single point (9 atoms, 637 k-points): 28 s on 4 vCPUs (AMD EPYC).", "Together these used 14 vCPU-minutes."]}}